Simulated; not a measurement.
{"formula": "Ag2CdSnSe2S2", "space_group": "Fmm2", "property": "surface energy and band edges", "of": {"face": "(1 0 1)", "terminations": ["half a plane of S, with CdSn at 2.41 Å beneath it as cut", "half a plane of S, with Se2S at 0.13 Å beneath it as cut"]}, "method": {"name": "r²SCAN+rVV10 on a slab", "program": "dft"}, "notes": ["The cut leaves half of one plane on each side, and a face that ends in a whole plane can have very different values.", "The cut breaks 3.3 Ag–Se (2.65 Å), 2.5 Cd–S (2.56 Å), 1.6 Ag–S (2.51 Å) and 0.8 Sn–S (2.43 Å) bonds per nm², for the two new faces together.", "The slab's two sides differ, so its energy and stress are their means, and any pair of numbers is in the order of the terminations.", "The slab is bare and stoichiometric. A learned potential (PET-OMat) chose its cut.", "The values leave out spin–orbit coupling.", "The remaining notes are on the crystal's structure and ground state.", "r²SCAN+rVV10 puts Cu's and Ag's filled d levels too high, so such a compound's gap is typically 0.6 to 1.1 eV too narrow, and can close."], "caution": "Some of these results are doubtful; see the notes after them.", "structure": {"cell": {"a": 8.147, "b": 8.372, "c": 12.096}, "sites": [["Ag", "8b", 0.25, 0.25, 0], ["Cd", "4a", 0, 0, 0.2307], ["Sn", "4a", 0, 0, 0.7364], ["Se", "8c", 0, 0.2445, 0.8604], ["S", "8d", 0.2376, 0, 0.6143]], "relaxed_in": "r²SCAN+rVV10", "starting_structure": "a calculated one from the Open Quantum Materials Database", "slab": {"atoms": 96, "thickness_A": 20.3, "surface_cell": {"a": 8.37, "b": 14.58, "gamma": 90.0}}}, "values": {"mean_surface_energy_J_per_m2": null, "ionisation_energy_eV": null, "electron_affinity_eV": null}, "ground_state": {"method": "r²SCAN+rVV10", "program": "dft", "energy_above_hull_meV_per_atom": 24, "magnetic_order": "none"}, "notes_on_the_results": {"notes": ["As cut, the slab seems to have an electric field inside, from a polar cut or from charge that passes between its sides, and it wasn't relaxed. Another termination of this face needn't have one. Such a field tilts a slab's levels, and makes its energy depend on its thickness. So its figures are unreliable, and none is given as a value."], "on_the_method": {"known_error": "None applies, since it gives no value."}}, "run_times": {"this_property": ["The learned potential PET-OMat, first guess at the structure, which DFT may not use (8 atoms): 12 s on 4 vCPUs (AMD EPYC).", "The learned potential PET-OMat, screening and relaxations of candidate slabs, 4 runs (at most 128 atoms): from 51 s (1 face) to 2.5 min (13 faces) on 16 vCPUs (Intel Xeon), summing to 5.4 min.", "r²SCAN+rVV10 single point, 29 runs: from 12 s (8 atoms, 160 k-points) to 11 min (96 atoms, 25 k-points, cell with vacuum) on 16 vCPUs (AMD EPYC), summing to 59 min.", "r²SCAN+rVV10 single point, 4 runs: from 24 s (8 atoms, 150 k-points) to 71 s (16 atoms, 80 k-points) on 4 vCPUs (AMD EPYC), summing to 2.8 min.", "r²SCAN+rVV10 relaxation in a fixed cell, 6 runs (cell with vacuum): from 58 s (32 atoms, 12 k-points, 6 steps) to 2.5 min (64 atoms, 8 k-points, 7 steps) on 16 vCPUs (AMD EPYC), summing to 10 min.", "r²SCAN+rVV10 single point with band energies, 3 runs (cell with vacuum): from 2.1 min (48 atoms, 16 k-points, bands at 16 k-points) to 4.2 min (64 atoms, 10 k-points, bands at 22 k-points) on 16 vCPUs (AMD EPYC), summing to 8.9 min.", "r²SCAN+rVV10 single point with band energies, 2 runs (8 atoms, bands at 1 k-point): 14 s (75 k-points) and 18 s (5×5×5 k-mesh) on 4 vCPUs (AMD EPYC).", "HSE06 single point with band energies (8 atoms, 75 k-points, bands at 1 k-point): 44 s on 16 vCPUs (AMD EPYC).", "HSE06 single point, 4 runs: from 48 s (8 atoms, 75 k-points) to 22 min (32 atoms, 6 k-points, cell with vacuum) on 16 vCPUs (AMD EPYC), summing to 57 min.", "Together these used 38 vCPU-hours.", "These runs were for 6 cuts of its faces together."]}}